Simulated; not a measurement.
{"formula": "RbMnF3", "space_group": "Pm-3m", "property": "relaxed structure and ground state", "method": {"name": "r²SCAN+D4", "program": "dft", "in_general": "The crystal is relaxed with density functional theory in a plane-wave PAW code, using r²SCAN+D4, with spin. That is r²SCAN, a meta-GGA functional, with the D4 correction for dispersion forces. DFT starts from a learned potential's guess (PET-MAD or PET-OMat) where that lies near the starting structure, and from the starting structure too where the guess goes far. A few collinear magnetic orders are tried wherever a moment survives, and the relaxation keeps the starting symmetry unless such an order lowers it. All this is at 0 K, for perfectly ordered crystals, without zero-point energy, spin–orbit coupling or a Hubbard U. D4 adds an attraction between pairs of atoms, whose strength goes by their elements, their numbers of neighbours and their estimated charges, and a term for triples. For many elements the pairs' strength can change abruptly with the number of neighbours, which put steps of up to 40 meV per atom in the energies of their measured crystals as we scaled the cells. Such steps turned up with Be, Na, Mg, K, Ca, Cr, Mn, Fe, Co, Ni, Rb, Sr, Tc, Ru, Pd, In, Sn, Cs, Ba, Eu, Re, Os, Tl and Pb, though seldom with some of them. Smaller ones, of up to about 7 meV per atom, also turned up with some of the other elements, most often Mo and W."}, "notes": ["The dispersion term of r²SCAN+D4 can change abruptly with an atom's number of neighbours. As we scaled measured crystals' cells, this put steps of up to 36 meV per atom in the energies of some with Mn, and of up to 11 meV per atom in the energies of some with Rb. We didn't check this crystal or its elements' references for such a step. One could make its cell and energy wrong."], "structure": {"cell": {"a": 4.226}, "sites": [["Rb", "1a", 0, 0, 0], ["Mn", "1b", 0.5, 0.5, 0.5], ["F", "3c", 0, 0.5, 0.5]], "relaxed_in": "r²SCAN+D4", "starting_structure": "a calculated one from the Materials Project", "before_relaxation": {"space_group": "Pm-3m", "cell": {"a": 4.232}, "sites": [["Rb", "1a", 0, 0, 0], ["Mn", "1b", 0.5, 0.5, 0.5], ["F", "3c", 0, 0.5, 0.5]]}}, "values": {"volume_Å3_per_atom": 15.1, "density_g_per_cm3": 4.34, "formation_energy_eV_per_atom": -3.02, "band_gap_eV": 3.72, "least_direct_gap_eV": 3.83, "magnetic_order": "antiferromagnetic", "net_spin_moment_μB_per_formula_unit": 0.0, "largest_atomic_spin_moment_μB": 4.22}, "notes_on_the_results": {"notes": ["Relaxed RbMnF₃: space group Pm-3m, 5 atoms in the primitive cell, 15.10 Å³ per atom, 4.34 g/cm³", "Neighbours: Rb has 12 F at 2.99 Å [RbF₁₂ cuboctahedron]. Mn has 6 F at 2.11 Å [MnF₆ octahedron]. F has 2 Mn at 2.11 Å (180° apart) and 4 Rb at 2.99 Å. The shortest Rb–Mn distance is 3.66 Å.", "Formation energy: −3.020 eV per atom, from bcc Rb (space group Im-3m), antiferromagnetic δ-Mn (space group Im-3m, not its usual form) and F₂ molecules.", "Magnetism: antiferromagnetic, with no net moment. Spins are opposed in all of the Mn–Mn pairs at 4.23 Å and in none at 5.98 Å. The spins form alternating (111) layers, 2.4 Å apart. The pairs that F bridges at over 140° are Mn–F–Mn at 4.23 Å (180°), all opposed. The moments within atomic spheres, whose radii are about 0.4 of each atom's shortest bond and so grow with it, are Mn ±4.22 μB.", "This is the lowest state found from four collinear starts. On the structure relaxed from parallel spins, rougher runs with fewer k-points give the states these energies in meV per Mn, by the share of Mn–Mn pairs that are opposed: this order (all at 4.23 Å), −47; 2/3 at 4.23 Å, −33; 1/3 at 4.23 Å, −16.9; parallel, 0. With the full k-points, and relaxed only where that promised a gain, this state lies 47 meV per Mn below parallel spins. This order promised next to none, so its structure is the one to which the parallel start relaxed.", "Band gap (r²SCAN+D4): 3.72 eV, indirect. The least direct gap is 3.83 eV. That is in the zone of the magnetic cell, which is twice as large as the crystal's primitive cell and folds its bands."]}, "run_times": {"this_calculation": ["r²SCAN+D4 single point, 9 runs (spin-polarised): from 2 s (5 atoms, 108 k-points) to 9 s (10 atoms, 7×7×7 k-mesh) on 4 vCPUs, summing to 38 s.", "r²SCAN+D4 relaxation (5 atoms, 108 k-points, spin-polarised, 5 steps): 8 s on 4 vCPUs (AMD EPYC).", "r²SCAN+D4 single point with band energies, 2 runs (10 atoms, 7×7×7 k-mesh, spin-polarised): 12 s (bands at 12 k-points) and 14 s (bands at 33 k-points) on 4 vCPUs (AMD EPYC).", "Together these used 4.8 vCPU-minutes."]}}